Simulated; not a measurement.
{"formula": "Ho3Pt4", "space_group": "R-3", "property": "orbital make-up of the electronic states", "method": {"name": "r²SCAN, with Löwdin's projections of the states", "program": "our DFT code", "known_error": "In our tests on 61 crystals, our DFT code and VASP agreed within 0.05 eV on a centre and 1 point on a share nine times in ten, but another choice of orbitals often changes a share by 10 to 60% of itself, and typically moves a centre by 0.1 eV, or by 0.3 for an early metal's d and 0.7 for a metal's p."}, "notes": ["Our DFT code projects the states on free atoms' orbitals, made orthogonal by Löwdin's method, and our own script averages over energy, so counts and shares are approximate.", "A shell's centre is the mean energy of the middle 80% of its filled states, over all its element's atoms, and its marks are the means around their 10% and 90% points. Its count includes its share of the bonds, so a formally empty shell has one too.", "Energies are from the Fermi level, and states are counted down to −12 eV, or −17 for Ho 5d. A shell may have gaps between its marks, so its centre is a mean and needn't be a level. Weight in a distant band can pull a mark far out, and the centre too.", "Densities of states are of both spins, and are converged to about 5%, except beside narrow peaks and in dips. Those at the Fermi level are averaged over about 0.1 eV, so beside a steep edge they take in its tail.", "The rest of the states lies in shells that aren't named, such as most elements' outer s, or in no orbital, as between the atoms. Most metals' empty p shells aren't projected on, so their neighbours' counts and shares take in part of that weight.", "The d shell of Ho is wide enough to take in part of the neighbours' states, so its weight in the filled states and at the Fermi level can be too high.", "These states are calculated without spin–orbit coupling, which would split Pt 5d.", "The remaining notes are on the crystal's structure and ground state.", "Ho is calculated as trivalent, with its 4f electrons held in the core, so their moment and levels are left out. Its PAW file is pslibrary's, regenerated with an added f projector that was set by agreement with VASP.", "The ground state's values with spin–orbit coupling are our DFT code's without it, plus the changes that VASP finds in r²SCAN, since our DFT code can't add it with our PAW files that hold 4f electrons in the core."], "structure": {"cell": {"a": 13.073, "c": 5.674}, "sites": [["Ho", "18f", 0.0421, 0.2099, 0.2379], ["Pt", "3a", 0, 0, 0], ["Pt", "3b", 0, 0, 0.5], ["Pt", "18f", 0.0531, 0.2722, 0.7202]], "relaxed_in": "r²SCAN", "starting_structure": "a calculated one from the Materials Project"}, "values": {"filled_shells": {"Ho 5d": {"electrons_per_atom": 2.0, "centre_eV": -3.28, "lower_mark_eV": -5.2, "upper_mark_eV": -0.7}, "Pt 5d": {"electrons_per_atom": 9.0, "centre_eV": -3.34, "lower_mark_eV": -4.7, "upper_mark_eV": -1.8}}, "states_at_the_fermi_level_per_eV_per_atom": 0.33, "mean_states_per_eV_per_atom_in_ranges_from_the_fermi_level": {"−1.5 to 0 eV": 0.37, "−0.3 to 0 eV": 0.3, "0 to 0.3 eV": 0.39, "0 to 1.5 eV": 0.52}, "shares_at_the_fermi_level_percent": {"Ho 5d": 48, "Pt 5d": 19, "the rest": 33}, "states_at_the_fermi_level_per_eV_per_atom_of_its_element": {"Ho 5d": 0.37, "Pt 5d": 0.11}}, "ground_state": {"method": "r²SCAN", "program": "our DFT code", "energy_above_hull_meV_per_atom": 0, "magnetic_order_without_4f_moments": "none"}, "notes_on_the_results": {"notes": ["Within 1.5 eV of the Fermi level the density of states, per eV and atom and averaged over about 0.1 eV, is highest (0.75) at the upper end of that range. Within 1.5 eV of the Fermi level it is lowest (0.23) at −0.80 eV."]}, "run_times": {"this_property": ["Our DFT code, r²SCAN single point with density of states (14 atoms, 7×7×7 k-mesh, 13×13×13 k-mesh for the density of states): 84 s on 16 vCPUs (AMD EPYC)."]}}